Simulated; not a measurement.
{"formula": "KPaVO5", "space_group": "C2/c", "property": "orbital make-up of the electronic states", "method": {"name": "r²SCAN, with Löwdin's projections of the states", "program": "our DFT code", "known_error": "In our tests on 61 crystals, our DFT code and VASP agreed within 0.05 eV on a centre and 1 point on a share nine times in ten, but another choice of orbitals often changes a share by 10 to 60% of itself, and typically moves a centre by 0.1 eV, or by 0.3 for an early metal's d and 0.7 for a metal's p."}, "notes": ["Our DFT code projects the states on free atoms' orbitals, made orthogonal by Löwdin's method, and our own script averages over energy, so counts and shares are approximate.", "A shell's centre is the mean energy of the middle 80% of its filled states, over all its element's atoms, and its marks are the means around their 10% and 90% points. Its count includes its share of the bonds, so a formally empty shell has one too.", "What a shell has below the lowest energy that is counted, as in the 2s bands of N, O and F, is left out, so its count can be short.", "Energies are from the valence-band top, and states are counted down to −12 eV, or −17 for K 3p. A shell may have gaps between its marks, so its centre is a mean and needn't be a level. Weight in a distant band can pull a mark far out, and the centre too.", "In reality the 5f states of Pa are much changed by spin–orbit coupling and by correlation, which are left out, so their figures are only a rough guide.", "The shares of the highest filled and the lowest empty state are means over any states that are degenerate with them. Those within 0.3 eV can differ, since a flatter band nearby can outweigh that state.", "The rest of the states lies in shells that aren't named, such as most elements' outer s, or in no orbital, as between the atoms. Most metals' empty p shells aren't projected on, so their neighbours' counts and shares take in part of that weight.", "The d shell of Pa is wide enough to take in part of the neighbours' states, so its weight in the filled states can be too high.", "The remaining notes are on the crystal's structure and ground state.", "Few compounds of Pa have been made, so a missing competing phase is likelier than usual.", "r²SCAN can choose the wrong magnetic order, or give one to a crystal that really has none."], "caution": "The crystal's structure or ground state is in some doubt; see the notes after the results.", "structure": {"cell": {"a": 7.339, "b": 9.846, "c": 8.004, "beta": 114.22}, "sites": [["K", "4e", 0, 0.3338, 0.25], ["Pa", "4a", 0, 0, 0], ["V", "4e", 0, 0.6843, 0.25], ["O", "4e", 0, 0.0704, 0.25], ["O", "8f", 0.0846, 0.2055, 0.6177], ["O", "8f", 0.1858, 0.4291, 0.8971]], "relaxed_in": "r²SCAN", "starting_structure": "a calculated one from the Alexandria database"}, "values": {"filled_shells": {"K 3p": {"electrons_per_atom": 5.9, "centre_eV": -13.96, "lower_mark_eV": -14.0, "upper_mark_eV": -13.9}, "Pa 6d": {"electrons_per_atom": 1.6, "centre_eV": -5.73, "lower_mark_eV": -6.6, "upper_mark_eV": -4.3}, "Pa 5f": {"electrons_per_atom": 1.5, "centre_eV": -4.48, "lower_mark_eV": -5.5, "upper_mark_eV": -2.3}, "V 3d": {"electrons_per_atom": 3.0, "centre_eV": -4.58, "lower_mark_eV": -6.4, "upper_mark_eV": -0.1}, "O 2p": {"electrons_per_atom": 4.7, "centre_eV": -4.78, "lower_mark_eV": -6.2, "upper_mark_eV": -3.5}}, "shares_within_0.3_eV_of_the_valence_band_top_percent": {"V 3d": 64, "O 2p": 20, "Pa 5f": 11, "Pa 6d": 3, "the rest": 2}, "shares_within_0.3_eV_of_the_conduction_band_bottom_percent": {"V 3d": 61, "Pa 5f": 19, "O 2p": 14, "Pa 6d": 4, "the rest": 2}, "shares_of_the_highest_filled_state_percent": {"V 3d": 63, "O 2p": 24, "Pa 5f": 7, "Pa 6d": 3, "the rest": 3}, "shares_of_the_lowest_empty_state_percent": {"V 3d": 57, "Pa 5f": 32, "O 2p": 9, "the rest": 2}, "other_spins_edge_below_the_valence_band_top_eV": 2.92, "other_spins_edge_above_the_conduction_band_bottom_eV": 0.52, "top_and_bottom_have_opposite_spins": false}, "ground_state": {"method": "r²SCAN", "program": "our DFT code", "energy_above_hull_meV_per_atom": 69, "magnetic_order": "ferromagnetic"}, "notes_on_the_results": {"notes": ["The highest energy at which K 3p holds most of the states is −13.79 eV, and the next band begins 6.85 eV above that.", "The remaining notes are on the crystal's structure and ground state.", "Without a U, the gap in r²SCAN of a compound with moments on an open d shell can be several times too narrow."]}, "run_times": {"this_property": ["Our DFT code, r²SCAN single point with density of states (16 atoms, 144 k-points, 800-point k-mesh for the density of states, spin-polarised): 2.7 min on 16 vCPUs (Intel Xeon)."]}}